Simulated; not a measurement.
{"formula": "Ni5AlP", "space_group": "P4/mmm", "property": "plasma frequency and Fermi velocity", "method": {"name": "r²SCAN", "program": "The DFT code and BoltzTraP2 26.3.1", "known_error": "In our tests on 28 metals, its plasma frequencies missed the measured ones by 13% in the median and were mostly too high, most of all in the magnets Fe and FeSn, at 1.7 and 2.6 times the measured."}, "notes": ["BoltzTraP2 interpolated the bands from 250 irreducible k-points. The sums over the Fermi surface are at 300 K, without spin–orbit coupling. The plasma frequency is Drude's, unscreened. All electrons are taken to have one mean free path λ, which isn't calculated. Correlations that make electrons heavier are left out."], "structure": {"cell": {"a": 3.568, "c": 6.154}, "sites": [["Ni", "1a", 0, 0, 0], ["Ni", "4i", 0, 0.5, 0.2873], ["Al", "1c", 0.5, 0.5, 0], ["P", "1b", 0, 0, 0.5]], "relaxed_in": "r²SCAN", "starting_structure": "a calculated one, made by putting other elements into a structure from the Materials Project or the Crystallography Open Database and relaxing it with the learned potential PET-OMat"}, "values": {"plasma_frequency_eV": 3.0, "rms_fermi_velocity_1e5_m_per_s": 5.14, "resistivity_times_mean_free_path_1e-16_ohm_m2": 29.6, "lowest_plasma_frequency_eV": 2.81, "highest_plasma_frequency_eV": 3.35, "resistivity_times_mean_free_path_along_best_axis_1e-16_ohm_m2": 23.2, "resistivity_times_mean_free_path_along_worst_axis_1e-16_ohm_m2": 34.4}, "ground_state": {"method": "r²SCAN", "program": "dft", "energy_above_hull_meV_per_atom": 0, "magnetic_order": "none"}, "notes_on_the_results": {"notes": ["The plasma frequency is 2.81 eV in the ab plane and 3.35 along c, with a root mean square of 3.00. On their own k-mesh, these sums have 0.15 states per eV and atom at the Fermi level.", "The resistivity times λ is 34.4 × 10⁻¹⁶ Ω m² in the ab plane and 23.2 along c, with a harmonic mean of 29.6."]}, "run_times": {"this_property": ["r²SCAN single point with band energies, 3 runs (7 atoms, 576 k-points): from 16 s (bands at 105 k-points) to 22 s (bands at 320 k-points) on 4 vCPUs (AMD EPYC), summing to 54 s.", "BoltzTraP2, band interpolation and Boltzmann transport, 2 runs (7 atoms, 8 bands): 7 s (250 irreducible k-points) and 8 s (105 irreducible k-points) on 4 vCPUs (AMD EPYC).", "Together these used 4.6 vCPU-minutes."]}}